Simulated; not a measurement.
{"formula": "Ba2HfSnO6", "space_group": "Fm-3m", "property": "phonon spectrum", "method": {"name": "harmonic phonons by finite displacements in r²SCAN", "program": "The DFT code for the forces and phonopy 4.13 for the interpolation, with our own scripts for the force constants and sums", "known_error": "In our tests of r²SCAN on insulators without moments, the highest optical frequency at Γ, without any longitudinal shift, was typically 1.3% from the measured one (91 crystals) and the entropy at 298 K 1.2% (62), with nine in ten within about 6 and 4%, but one soft polar mode was 30% too low."}, "notes": ["The force constants are from frozen waves at 8 distinct wavevectors, on a superlattice that is at least 23 Å across.", "The LO–TO splitting is from Born charges and ε∞ found by perturbation theory with r²SCAN.", "The sums over the modes are given whether or not the crystal survives to each temperature, and leave out anharmonicity and thermal expansion.", "An instability between the calculated wavevectors could be missed, as could a weak one to a uniform strain.", "The Debye temperature is that of a Debye spectrum with the same mean frequency, and can lie far from the usual one, which rests on the sound waves.", "The dispersion's lines are in the reciprocal axes of the conventional cell, and run from Γ up to the wave that doubles the primitive cell. At ζ = 0 the longitudinal modes have their shift for that direction.", "The values leave out spin–orbit coupling.", "The remaining notes are on the crystal's structure and ground state.", "The gap in r²SCAN is typically 20 to 30% too narrow, by our tests."], "values": {"has_imaginary_modes": false, "highest_frequency_cm-1": 784, "optical_frequencies_at_gamma_cm-1": [93, 93, 93, 113, 113, 113, 121, 121, 121, 222, 222, 222, 242, 242, 242, 271, 271, 271, 375, 375, 375, 546, 546, 580, 580, 580, 784], "frequencies_at_zone_boundary_cm-1": {"L": [86, 86, 94, 95, 95, 107, 149, 149, 167, 167, 176, 183, 194, 210, 227, 227, 264, 264, 327, 327, 335, 335, 407, 421, 502, 502, 607, 607, 728, 770], "X": [90, 92, 92, 92, 92, 117, 117, 125, 133, 142, 204, 207, 207, 263, 263, 276, 280, 280, 295, 295, 328, 328, 420, 429, 551, 567, 573, 573, 710, 761]}, "dispersion_cm-1": {"(ζ, 0, 0)": {"ζ = 0": [0, 0, 0, 93, 93, 93, 113, 113, 113, 121, 121, 137, 222, 222, 242, 242, 242, 248, 271, 271, 375, 375, 375, 414, 546, 546, 580, 580, 698, 784], "ζ = 1/2": [63, 63, 102, 103, 103, 107, 110, 121, 121, 160, 163, 163, 208, 241, 241, 259, 259, 260, 276, 276, 360, 360, 399, 419, 548, 550, 577, 577, 706, 776], "ζ = 1": [90, 92, 92, 92, 92, 117, 117, 125, 133, 142, 204, 207, 207, 263, 263, 276, 280, 280, 295, 295, 328, 328, 420, 429, 551, 567, 573, 573, 710, 761]}, "(ζ, ζ, 0)": {"ζ = 0": [0, 0, 0, 93, 93, 93, 113, 113, 113, 121, 121, 137, 222, 222, 242, 242, 242, 248, 271, 271, 375, 375, 375, 414, 546, 546, 580, 580, 698, 784], "ζ = 1/2": [78, 79, 93, 99, 103, 115, 125, 150, 163, 167, 168, 172, 209, 210, 238, 255, 271, 280, 293, 300, 341, 351, 408, 421, 502, 552, 574, 607, 722, 769], "ζ = 1": [90, 92, 92, 92, 92, 117, 117, 125, 133, 142, 204, 207, 207, 263, 263, 276, 280, 280, 295, 295, 328, 328, 420, 429, 551, 567, 573, 573, 710, 761]}, "(ζ, ζ, ζ)": {"ζ = 0": [0, 0, 0, 93, 93, 93, 113, 113, 113, 121, 121, 137, 222, 222, 242, 242, 242, 248, 271, 271, 375, 375, 375, 414, 546, 546, 580, 580, 698, 784], "ζ = 1/4": [57, 57, 98, 102, 107, 107, 130, 131, 131, 132, 140, 140, 225, 225, 229, 238, 261, 261, 280, 280, 365, 365, 390, 420, 521, 521, 597, 597, 711, 779], "ζ = 1/2": [86, 86, 94, 95, 95, 107, 149, 149, 167, 167, 176, 183, 194, 210, 227, 227, 264, 264, 327, 327, 335, 335, 407, 421, 502, 502, 607, 607, 728, 770]}}, "density_of_states": {"bin_width_cm-1": 40, "percent_of_modes": [0, 3, 18, 11, 8, 8, 11, 7, 6, 2, 6, 0, 2, 4, 6, 2, 0, 2, 2, 3]}, "mean_frequency_cm-1": 293, "mean_frequency_by_element_cm-1": {"Ba": 107, "Hf": 168, "Sn": 223, "O": 388}, "debye_temperature_of_the_mean_frequency_K": 563, "widest_gap_cm-1": 91, "branch_groups": [{"branches": 24, "range_cm-1": [0, 429], "kinetic_energy_percent": {"O": 50, "Ba": 25, "Hf": 12, "Sn": 12}}, {"branches": 4, "range_cm-1": [502, 607], "kinetic_energy_percent": {"O": 98}}, {"branches": 1, "range_cm-1": [698, 728], "kinetic_energy_percent": {"O": 97}}, {"branches": 1, "range_cm-1": [756, 784], "kinetic_energy_percent": {"O": 98}}], "zero_point_energy_meV_per_atom": 54.6, "vibrational_free_energy_meV_per_atom": {"50 K": 54, "100 K": 52, "200 K": 40, "298 K": 19, "600 K": -84, "1000 K": -276}, "vibrational_entropy_J_per_K_mol_atoms": {"50 K": 1.9, "100 K": 6.9, "200 K": 16.6, "298 K": 24.2, "600 K": 39.8, "1000 K": 52.1}, "isochoric_heat_capacity_J_per_K_mol_atoms": {"50 K": 4.4, "100 K": 10.6, "200 K": 17.4, "298 K": 20.5, "600 K": 23.6, "1000 K": 24.4}, "isochoric_specific_heat_at_298_K_J_per_g_K": 0.307, "mean_on_site_force_constant_N_per_m": {"Ba": 106, "Hf": 372, "Sn": 416, "O": 174}, "rms_displacement_along_one_axis_at_298_K_Å": {"Ba": 0.076, "Hf": 0.052, "Sn": 0.049, "O": 0.086}, "rms_displacement_along_one_axis_at_0_K_Å": {"Ba": 0.035, "Hf": 0.026, "Sn": 0.028, "O": 0.059}}, "structure": {"cell": {"a": 8.304}, "sites": [["Ba", "8c", 0.25, 0.25, 0.25], ["Hf", "4a", 0, 0, 0], ["Sn", "4b", 0.5, 0.5, 0.5], ["O", "24e", 0.2505, 0, 0]], "relaxed_in": "r²SCAN", "starting_structure": "a calculated one from the Alexandria database"}, "ground_state": {"method": "r²SCAN", "program": "dft", "energy_above_hull_meV_per_atom": 0, "magnetic_order": "none"}, "notes_on_the_results": {"notes": ["The optical frequencies at Γ are without the shift of the longitudinal modes, which takes none above the highest.", "The zone's boundary is listed only where a wave doubles the cell. The softest mode there has 78% of its kinetic energy on Ba and 20% on Hf, and moves the atoms mostly across the wavevector. Ba moves furthest."]}, "run_times": {"this_property": ["r²SCAN single point, 13 runs: from 7 s (10 atoms, 4×4×4 k-mesh) to 27 s (20 atoms, 32 k-points) on 4 vCPUs (AMD EPYC), summing to 4.5 min.", "r²SCAN single point, 25 runs (40 atoms, 16 k-points): 14 to 26 s each on 16 vCPUs, summing to 8.1 min.", "r²SCAN DFPT permittivity and Born charges with their ground state (10 atoms, 4×4×4 k-mesh, further k-points of its own for the field's response): 16 s on 4 vCPUs (AMD EPYC).", "phonopy, phonon spectrum and thermal properties from given force constants (10 atoms): 4 s on 4 vCPUs (AMD EPYC).", "phonopy, phonon density of states from given force constants (10 atoms): 6 s on 4 vCPUs (AMD EPYC).", "phonopy, phonon dispersion from given force constants (10 atoms): 2 s on 4 vCPUs (AMD EPYC).", "Together these used 2.5 vCPU-hours."]}}